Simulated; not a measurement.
{"formula": "Cs4Rb2BiAs", "space_group": "P-6m2", "property": "relaxed structure and formation energy", "method": {"name": "r²SCAN+rVV10", "program": "dft"}, "notes": ["A learned potential took the relaxation's first steps, and DFT finished it. No distortion of lower symmetry was looked for, except any that an order of spins or orbitals brings, so the crystal may be unstable against one.", "The hull is built from a list of measured and predicted phases of these elements, in the same method. Most of those were relaxed by a learned potential and then loosely by DFT, which in a few left the potential's cell as it was.", "Without spin–orbit coupling, which lowers free atoms of Tl, Pb, Bi and Po, the cohesive energy is too high.", "A label such as Cs1 counts that element's sites, in the structure's order.", "Our list of phases has no other structure of this formula, so none was compared.", "Without spin–orbit coupling, the gap in r²SCAN+rVV10 of a compound of Pb, Bi or Po can be far wider than the real one, as it is in PbTe and Bi₂Te₃.", "With spin–orbit coupling a gap in r²SCAN+rVV10 is usually too narrow, so it needn't be nearer the real one than the gap without."], "caution": "Some of these results are doubtful; see the notes after them.", "values": {"formation_energy_eV_per_atom": -0.475, "energy_above_hull_meV_per_atom": 20, "cohesive_energy_eV_per_atom": 1.77, "band_gap_eV": 0.16, "gap_is_direct": false, "least_direct_gap_eV": 0.4, "density_g_per_cm3": 4.14, "volume_Å3_per_atom": 49.45, "magnetic_order": "none", "formation_energy_with_spin_orbit_eV_per_atom": -0.475, "band_gap_with_spin_orbit_eV": 0.0, "states_at_fermi_level_with_spin_orbit_per_eV_per_atom": null, "dimensions_of_bonding": 3, "is_polar": false, "nearest_neighbours_Å": {"Rb–As": 3.62, "Rb–Bi": 3.62, "Cs–Cs": 3.74, "Cs–As": 3.78}, "neighbours": {"Cs1": "4 Cs (1 at 3.74 and 3 at 4.10 Å), 1 Bi at 3.93 Å, 3 Rb at 4.08 Å and 3 As at 4.08 Å", "Cs2": "1 As at 3.78 Å, 4 Cs (1 at 4.04 and 3 at 4.10 Å), 3 Rb at 4.15 Å and 3 Bi at 4.15 Å", "Rb1": "3 Bi at 3.62 Å and 6 Cs at 4.15 Å", "Rb2": "3 As at 3.62 Å and 6 Cs at 4.08 Å", "Bi": "3 Rb at 3.62 Å and 8 Cs (2 at 3.93 and 6 at 4.15 Å)", "As": "3 Rb at 3.62 Å and 8 Cs (2 at 3.78 and 6 at 4.08 Å)"}, "lowest_mixture_of_other_formulas": [{"formula": "Cs3As", "space_group": "P6_3cm", "share_of_atoms": 0.5, "formation_energy_eV_per_atom": -0.464, "structure_is_from": "the Materials Project"}, {"formula": "CsRb2Bi", "space_group": "Fm-3m", "share_of_atoms": 0.5, "formation_energy_eV_per_atom": -0.526, "structure_is_from": "the Materials Project"}], "energy_above_that_mixture_meV_per_atom": 20}, "structure": {"cell": {"a": 6.274, "c": 11.605}, "sites": [["Cs", "2g", 0, 0, 0.3391], ["Cs", "2h", "1/3", "2/3", 0.1742], ["Rb", "1e", "2/3", "1/3", 0], ["Rb", "1f", "2/3", "1/3", 0.5], ["Bi", "1a", 0, 0, 0], ["As", "1d", "1/3", "2/3", 0.5]], "relaxed_in": "r²SCAN+rVV10", "before_relaxation": {"source": "a calculated one from the Open Quantum Materials Database", "space_group": "P-6m2", "cell": {"a": 6.405, "c": 11.821}, "sites": [["Cs", "2g", 0, 0, 0.338], ["Cs", "2h", "1/3", "2/3", 0.1756], ["Rb", "1e", "2/3", "1/3", 0], ["Rb", "1f", "2/3", "1/3", 0.5], ["Bi", "1a", 0, 0, 0], ["As", "1d", "1/3", "2/3", 0.5]]}}, "notes_on_the_results": {"notes": ["The values with spin–orbit coupling rest on a further run, with no atom moved. All the others leave it out. Its states at the Fermi level have no value with spin–orbit coupling, since the mesh of k-points doesn't resolve so few.", "With a gap as narrow as this crystal's, r²SCAN+rVV10 can put the wrong valley lowest, as it does in Ge.", "The formation energy is relative to bcc Cs, bcc Rb, rhombohedral Bi and grey As.", "No moments survive from a start with parallel spins.", "The band gap is indirect, from M to Γ. The least direct gap lies at Γ.", "With spin–orbit coupling any gap is at most 0.03 eV."], "on_the_method": {"known_error": "On compounds with a large volume per atom in our tests, it missed measured formation enthalpies by 0.06 eV per atom and volumes by 1.7% on average. Its competing phases and elements may have used any of our builds. Put on one zero, their energies agreed within 0.13 meV per atom in nine of ten, but about one magnetic run in fifty ended in another state."}}, "run_times": {"relaxation_and_ground_state": ["The learned potential PET-MAD, first guess at the structure, which DFT may not use (8 atoms): 7 s on 4 vCPUs (AMD EPYC).", "r²SCAN+rVV10 single point, 4 runs (8 atoms): from 7 s (48 k-points) to 14 s (48 k-points, light settings) on 4 vCPUs, summing to 42 s.", "r²SCAN+rVV10 relaxation (8 atoms, 75 k-points, 6 steps): 24 s on 4 vCPUs (Intel Xeon).", "r²SCAN+rVV10 relaxation (8 atoms, 144 k-points, 2 steps): 9 s on 16 vCPUs (Intel Xeon).", "r²SCAN+rVV10 single point with band energies (8 atoms, 75 k-points, bands at 56 k-points): 8 s on 16 vCPUs (Intel Xeon).", "r²SCAN+rVV10 single point with band energies (8 atoms, 75 k-points, bands at 18 k-points): 10 s on 4 vCPUs (AMD EPYC).", "r²SCAN+rVV10+SOC single point with band energies (8 atoms, 48 k-points, bands at 10 k-points): 17 s on 16 vCPUs (Intel Xeon).", "r²SCAN+rVV10+SOC single point with density of states (8 atoms, 75 k-points, 600-point k-mesh for the density of states): 1.7 min on 16 vCPUs (Intel Xeon).", "Together these used 42 vCPU-minutes."]}}